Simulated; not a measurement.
{"conductor": "Cu (fcc)", "boundary": "Σ7 (111) twist boundary", "disorientation_deg": 38.2, "guest": "H", "series": ["The resistance that guests add to the Σ7 (111) twist boundary of Cu (fcc)", "The resistance that H adds to conductors' grain boundaries"], "method": "Landauer transmission at zero bias between two semi-infinite perfect crystals, from plane-wave PAW DFT in our DFT code, in r²SCAN, PBEsol and LAK (the meta-GGA of Lebeda, Aschebrock and Kümmel), all on one structure. The junction's potential comes from a slab of 162 atoms, with about 15 Å or more of each crystal, k-points that span 38 Å or more, a Gaussian smearing of 0.1 eV and no search for lower electronic states. Each crystal's potential comes from a bulk run of its own. The plane waves fade out smoothly around 510 eV in r²SCAN, 480 eV in PBEsol and 570 eV in LAK. The conductance per area, G, is averaged over the electrons' energies at 300 K, with the atoms at rest, and is summed over 795 inequivalent k-points in r²SCAN, which the program refined. With G₁ and G₂ the perfect crystals' ballistic conductances, the specific resistance is 1/G − (1/G₁ + 1/G₂)/2, a formula that takes the arriving electrons' directions to be randomised. 1 fΩ m² is 10⁻¹⁵ Ω m². Those sizes and methods are of the cell with 2.58 guests per nm². The clean boundary has the same cutoffs, in its own repeat.", "structure_found_by": "The clean boundary is flat, ordered and at 0 K. 3,445 trials on interatomic potentials, ranked by the learned potential PET-MAD, proposed its forms. r²SCAN relaxed the best in a periodic bicrystal, whose boundaries are about 14 Å apart, and this is the lowest that ended soundly, or the simplest that ties with it. It was then set between two perfect crystals at r²SCAN's lattice, which were held at the offset of that bicrystal's grains, and r²SCAN relaxed the 19 Å between them again, in a slab with about 7 Å or more of each. At 0.86 guests per nm², a learned potential proposed the guest's sites, r²SCAN relaxed 13 of them, and the lowest sound one was taken. Each denser cell starts from that site in a smaller repeat, with no new search, so it needn't be the lowest form at its coverage, and whether it would form wasn't calculated. Every cell was relaxed as a bicrystal with guests at one of its two boundaries, whose grains could part and slide, and then between perfect crystals as the clean one was. The guests are an ordered array, and not a random one. The dilute guest had no moment over 0.1 μB, so no cell has spin.", "tests": "On 15 ordered grain boundaries in 11 conductors, 25 Å of each crystal in the slab changed the resistance by at most 0.5%. Relaxing a region about 10 Å thicker around each of those boundaries changed its resistance by at most 2%. As a second code, SIESTA with TBtrans repeated 200 of our smaller ordered boundaries in PBEsol, on the same structures and by the same formula. Of those, 95 had a guest, and 183 were drawn at random. It gave no result on 2 more. Our DFT code's whole resistance differed from SIESTA's by a median 1.3%, and by at most 20%. In seven null tests, in which the guest was the host's own atom in a shaken supercell, the resistance came within 1.5% of the clean boundary's, and our margin for a real change is twice that. Without the refined run, what the guests add in the main method moved by a median 0.2% of the clean boundary's resistance, and by at most 3%, in 51 cells of 19 cases. A null test at copper's coherent twin was then 3.6% off, so without that run the margin is 7% at a boundary that reflects under a tenth.", "lab_check": "We found no usable measurement of what a known amount of an impurity adds to a boundary's resistance. On elemental metals' clean boundaries this method missed its lab check, as in earlier studies, since real polycrystals resisted up to several times as much.", "the_dilute_site": {"about": "In r²SCAN, PBEsol and RPBE, on r²SCAN's structures, scaled to each method's lattice, at a fixed length and at 0 K. A negative energy favours the boundary over the guest's lowest site in the bulk. In 20 tests, twice the area moved such an energy by about 0.04 eV on average (3 to 6% of the mean size), and by 0.2 eV at most. The lab check above isn't of these energies.", "sort": "an added atom", "distance_from_the_boundary's_plane_A": 0.01, "segregation_energy_eV": {"r²SCAN": -0.16, "PBEsol": -0.16, "RPBE": -0.11}}, "by_coverage": [{"guests_per_nm2": 0.86, "guests'_spacing_along_their_rows_and_between_those_A": [11.6, 10.0], "doubts": ["Some of these results are doubtful; see the notes after them."], "results": {"r²SCAN": {"specific_resistance_fOhm_m2": 0.108, "conductance_per_fOhm_m2": 0.9962, "perfect_crystal's_ballistic_conductance_per_fOhm_m2": 1.12, "percent_of_channels_reflected": 10.8, "percent_that_must_reflect_for_want_of_a_channel_at_the_same_wavevector_of_this_cell": 1.0, "program's_estimate_of_the_k_sum's_error_in_the_conductance_percent": 0.6}, "PBEsol": {"specific_resistance_fOhm_m2": 0.109, "conductance_per_fOhm_m2": 0.9946, "perfect_crystal's_ballistic_conductance_per_fOhm_m2": 1.12, "percent_of_channels_reflected": 10.8, "percent_that_must_reflect_for_want_of_a_channel_at_the_same_wavevector_of_this_cell": 1.0, "program's_estimate_of_the_k_sum's_error_in_the_conductance_percent": 0.8}, "LAK": {"specific_resistance_fOhm_m2": 0.11, "conductance_per_fOhm_m2": 0.9939, "perfect_crystal's_ballistic_conductance_per_fOhm_m2": 1.12, "percent_of_channels_reflected": 10.9, "percent_that_must_reflect_for_want_of_a_channel_at_the_same_wavevector_of_this_cell": 1.0, "program's_estimate_of_the_k_sum's_error_in_the_conductance_percent": 0.8}}, "clean_boundary's_specific_resistance_fOhm_m2": {"r²SCAN": 0.104, "PBEsol": 0.106, "LAK": 0.105}, "added_resistance_fOhm_m2": {"r²SCAN": 0.005, "PBEsol": 0.003, "LAK": 0.005}, "added_as_percent_of_the_clean": {"r²SCAN": 4, "PBEsol": 3, "LAK": 5}, "agreement": "The change is within our margin of 3% in some of the methods.", "in_r²SCAN": {"guest's_neighbours_within_1.25_times_its_shortest_bonds_A": {"Cu": [1.87, 1.87, 1.87, 1.88, 1.88, 1.88]}, "widening_over_the_clean_boundary_A": 0.01, "grains'_slide_from_the_start_A": 0.11, "largest_change_in_a_distance_under_3.5_A_from_the_start_A": 1.59, "guest's_Bader_charge_e": -0.28}, "notes_on_the_results": {"doubts": ["From its start at the searched site the grains slid by 0.1 Å, and neighbours' distances changed by up to 1.6 Å. So the boundary has changed its form, and the added resistance includes that.", "In r²SCAN and PBEsol and LAK this cell or the clean one lacks the second, refined self-consistent run, so their difference is less sure."]}}, {"guests_per_nm2": 2.58, "guests'_spacing_along_their_rows_and_between_those_A": [6.7, 5.8], "doubts": ["Some of these results are doubtful; see the notes after them."], "results": {"r²SCAN": {"specific_resistance_fOhm_m2": 0.125, "conductance_per_fOhm_m2": 0.9787, "perfect_crystal's_ballistic_conductance_per_fOhm_m2": 1.12, "percent_of_channels_reflected": 12.3, "percent_that_must_reflect_for_want_of_a_channel_at_the_same_wavevector_of_this_cell": 4.0, "program's_estimate_of_the_k_sum's_error_in_the_conductance_percent": 0.2}, "PBEsol": {"specific_resistance_fOhm_m2": 0.123, "conductance_per_fOhm_m2": 0.9797, "perfect_crystal's_ballistic_conductance_per_fOhm_m2": 1.11, "percent_of_channels_reflected": 12.1, "percent_that_must_reflect_for_want_of_a_channel_at_the_same_wavevector_of_this_cell": 3.5, "program's_estimate_of_the_k_sum's_error_in_the_conductance_percent": 0.2}, "LAK": {"specific_resistance_fOhm_m2": 0.128, "conductance_per_fOhm_m2": 0.9755, "perfect_crystal's_ballistic_conductance_per_fOhm_m2": 1.11, "percent_of_channels_reflected": 12.5, "percent_that_must_reflect_for_want_of_a_channel_at_the_same_wavevector_of_this_cell": 3.0, "program's_estimate_of_the_k_sum's_error_in_the_conductance_percent": 0.2}}, "clean_boundary's_specific_resistance_fOhm_m2": {"r²SCAN": 0.104, "PBEsol": 0.106, "LAK": 0.105}, "added_resistance_fOhm_m2": {"r²SCAN": 0.021, "PBEsol": 0.017, "LAK": 0.024}, "added_as_percent_of_the_clean": {"r²SCAN": 21, "PBEsol": 16, "LAK": 23}, "agreement": "All 3 methods with a value have it raise the resistance, by 16% to 23%.", "in_r²SCAN": {"guest's_neighbours_within_1.25_times_its_shortest_bonds_A": {"Cu": [1.87, 1.87, 1.88, 1.88, 1.88, 1.88]}, "widening_over_the_clean_boundary_A": 0.03, "grains'_slide_from_the_start_A": 0.09, "largest_change_in_a_distance_under_3.5_A_from_the_start_A": 1.67, "guest's_Bader_charge_e": -0.28}, "notes_on_the_results": {"doubts": ["From its start at the searched site the grains slid by 0.1 Å, and neighbours' distances changed by up to 1.7 Å. So the boundary has changed its form, and the added resistance includes that.", "In r²SCAN and PBEsol and LAK this cell or the clean one lacks the second, refined self-consistent run, so their difference is less sure."]}}], "the_boundary": {"about": "In r²SCAN, for the clean boundary in the periodic bicrystal. A bond joins atoms within 3.05 Å. An atom is disturbed if its neighbours lie, as a root mean square, over a tenth of the shortest bond from their places in either grain.", "lattice_constants_A": [3.576, 3.576, 3.576], "energy_J_m2": 0.41, "excess_volume_A3_per_A2": 0.11, "repeat's_area_A2": 38.8, "the_boundary's_plane_is": "no mirror or glide plane", "disturbed_atoms_per_nm2": 36.1, "net_bonds_missing_per_nm2": 5.2, "shortest_distances_A": {"bicrystal": {"Cu–Cu": 2.35}, "bulk": {"Cu–Cu": 2.53}}}, "structure_at_2.58_guests_per_nm2": {"guest's_place_among_the_atoms_between_counted_from_0": 35, "repeat_in_the_plane_A": [[6.6894, 0.0, 0.0], [3.3447, 5.7932, 0.0]], "lower_crystal": {"fills_the_heights_below_A": 3.159, "vectors_A": [[0.4778, -2.4828, 0.0], [2.3891, -0.8276, 0.0], [0.9556, -1.1035, 2.0644]], "atoms_A": [["Cu", 5.034, 5.38, 6.255]]}, "atoms_between_A": [["Cu", 0.733, 0.69, 4.191], ["Cu", 6.467, 5.655, 4.191], ["Cu", 8.856, 4.828, 4.191], ["Cu", 4.556, 4.0, 4.191], ["Cu", 6.945, 3.173, 4.192], ["Cu", 2.644, 2.345, 4.191], ["Cu", 5.034, 1.518, 4.191], ["Cu", 5.035, 5.38, 6.256], ["Cu", 3.6, 1.242, 6.257], ["Cu", 5.988, 0.416, 6.256], ["Cu", 3.122, 3.724, 6.256], ["Cu", 5.51, 2.899, 6.258], ["Cu", 1.21, 2.068, 6.258], ["Cu", 7.425, 4.553, 6.258], ["Cu", 3.601, 5.105, 8.313], ["Cu", 5.995, 4.281, 8.322], ["Cu", 6.462, 1.798, 8.322], ["Cu", 8.379, 3.444, 8.322], ["Cu", 2.168, 0.965, 8.325], ["Cu", 4.076, 2.622, 8.325], ["Cu", 4.558, 0.141, 8.325], ["Cu", 0.725, 0.7, 10.375], ["Cu", 4.569, 4.007, 10.374], ["Cu", 8.857, 4.819, 10.376], ["Cu", 6.947, 3.176, 10.389], ["Cu", 6.481, 5.662, 10.399], ["Cu", 2.643, 2.335, 10.4], ["Cu", 5.027, 1.529, 10.4], ["Cu", 5.048, 5.445, 12.411], ["Cu", 3.173, 3.687, 12.413], ["Cu", 5.934, 0.397, 12.416], ["Cu", 5.545, 2.906, 12.477], ["Cu", 7.416, 4.533, 12.478], ["Cu", 1.199, 2.094, 12.479], ["Cu", 3.606, 1.246, 12.516], ["H", 3.614, 5.11, 13.556], ["Cu", 6.965, 3.185, 14.6], ["Cu", 7.436, 5.693, 14.637], ["Cu", 4.558, 2.335, 14.639], ["Cu", 2.214, 1.527, 14.638], ["Cu", 6.536, 0.743, 14.702], ["Cu", 5.069, 4.78, 14.704], ["Cu", 2.608, 4.034, 14.707], ["Cu", 6.009, 2.094, 16.717], ["Cu", 6.502, 4.562, 16.717], ["Cu", 1.703, 2.901, 16.718], ["Cu", 3.623, 1.254, 16.728], ["Cu", 1.246, 0.422, 16.741], ["Cu", 8.877, 5.406, 16.742], ["Cu", 4.091, 3.73, 16.743], ["Cu", 7.444, 1.807, 18.791], ["Cu", 7.925, 4.288, 18.791], ["Cu", 5.536, 3.463, 18.791], ["Cu", 5.057, 0.985, 18.795], ["Cu", 2.673, 0.148, 18.795], ["Cu", 3.141, 2.631, 18.795], ["Cu", 3.624, 5.117, 18.802], ["Cu", 5.059, 4.84, 20.86], ["Cu", 7.448, 5.668, 20.859], ["Cu", 6.49, 0.704, 20.86], ["Cu", 2.189, 1.529, 20.859], ["Cu", 4.578, 2.36, 20.859], ["Cu", 6.968, 3.186, 20.859], ["Cu", 2.667, 4.012, 20.86]], "upper_crystal": {"fills_the_heights_above_A": 21.892, "vectors_A": [[1.9113, -1.6552, 0.0], [2.3891, 0.8276, 0.0], [1.4334, -0.2759, 2.0644]], "atoms_A": [["Cu", 3.623, 5.116, 18.796]]}}, "run_times": ["r²SCAN relaxation between two leads, in our DFT code (105 atoms): 12 s on one H200.", "r²SCAN relaxation of a bicrystal and its third vector, in our DFT code, 4 runs (91 to 274 atoms): 195 to 1,367 s each on 32 vCPUs (AMD EPYC, AMD EPYC 9755, Intel Xeon).", "r²SCAN relaxation between two leads, in our DFT code (316 atoms): 51 s on one H100.", "r²SCAN transmission in our DFT code, 2 runs (162 to 484 atoms): 159 to 1,884 s each on one H100.", "PBEsol transmission in our DFT code, 3 runs (161 to 484 atoms): 147 to 845 s each on one H100.", "LAK transmission in our DFT code, 3 runs (161 to 484 atoms): 201 to 3,322 s each on one H100.", "r²SCAN transmission in our DFT code (161 atoms): 7,894 s on 32 vCPUs (AMD EPYC 9755).", "r²SCAN relaxation between two leads, in our DFT code (106 atoms): 460 s on 32 vCPUs (Intel Xeon)."]}